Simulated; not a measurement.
{"formula": "C11H9F3RuS", "space_group": "P-1", "property": "refractive index and optical absorption", "method": {"name": "r²SCAN+rVV10 by independent particles, moved to HSE06's gap, without excitons, local fields, phonons or spin–orbit coupling", "program": "dft", "known_error": "In our tests on three crystals of molecules or rare-gas atoms the refractive index was 6 to 9% too high, partly because their relaxed cells are denser than the measured ones."}, "notes": ["If this gap lies between the filled and the empty d levels of Ru, excitations within that shell can absorb light far below it.", "The onsets rest on HSE06's gap, which is too narrow in such crystals, and leave out excitons, which lower a real edge and so take back much of that error, or reverse it. In our two tests, that gap lay 0.3 and 0.4 eV above the measured edge of absorption.", "Coordinates of k are in the reciprocal axes of the conventional cell.", "The remaining notes are on the crystal's structure and ground state.", "In a crystal of molecules, the gap in r²SCAN+rVV10 was typically 35 to 45% narrower than by G₀W₀ in our tests."], "values": {"refractive_index_at_long_wavelengths": 1.78, "electronic_permittivity": 3.18, "refractive_index_at_589_nm": 1.82, "refractive_index_at_589_nm_by_polarisation": {"at 29° from a": 1.71, "at 31° from c": 1.77, "at 14° from b": 1.97}, "birefringence_at_long_wavelengths": 0.223, "birefringence_at_589_nm": 0.257, "abbe_number": 34, "onset_of_direct_absorption_at_1_per_μm_eV": 5.33, "onset_above_band_gap_eV": 0.12, "onset_of_direct_absorption_at_10_per_μm_eV": 5.53, "direct_absorption_at_589_nm_per_μm": 0, "efficiency_of_an_ideal_solar_cell_0.5_μm_thick_by_direct_absorption_percent": 0.0}, "structure": {"cell": {"a": 5.567, "b": 9.761, "c": 10.079, "alpha": 87.66, "beta": 87.76, "gamma": 75.1}, "sites": [["Ru", "2i", 0.0576, 0.293, 0.1922], ["C", "2i", 0.0985, 0.4781, 0.7972], ["C", "2i", 0.0975, 0.5406, 0.6666], ["C", "2i", 0.0783, 0.1682, 0.0134], ["C", "2i", 0.138, 0.8729, 0.7939], ["C", "2i", 0.1637, 0.8113, 0.9251], ["C", "2i", 0.1232, 0.0678, 0.2253], ["C", "2i", 0.1542, 0.3931, 0.3649], ["C", "2i", 0.1531, 0.4947, 0.1537], ["C", "2i", 0.2466, 0.8099, 0.3492], ["C", "2i", 0.2562, 0.0938, 0.1059], ["C", "2i", 0.3096, 0.4152, 0.2541], ["H", "2i", 0.1176, 0.202, 0.9133], ["H", "2i", 0.2607, 0.4193, 0.8491], ["H", "2i", 0.2584, 0.5382, 0.6027], ["H", "2i", 0.215, 0.3354, 0.4563], ["H", "2i", 0.2122, 0.5305, 0.058], ["H", "2i", 0.2855, 0.8777, 0.7222], ["H", "2i", 0.3375, 0.7589, 0.9705], ["H", "2i", 0.4555, 0.0607, 0.0917], ["H", "2i", 0.5098, 0.3781, 0.2468], ["S", "2i", 0.2625, 0.9903, 0.3721], ["F", "2i", 0.0134, 0.796, 0.3451], ["F", "2i", 0.3573, 0.7285, 0.4517], ["F", "2i", 0.3638, 0.755, 0.2365]], "relaxed_in": "r²SCAN+rVV10", "starting_structure": "a measured one from the Crystallography Open Database"}, "ground_state": {"method": "r²SCAN+rVV10", "program": "dft", "energy_above_hull_meV_per_atom": 289, "magnetic_order": "none"}, "notes_on_the_results": {"notes": ["Every transition is moved up by 1.26 eV, which makes the least direct gap 5.21 eV, as in HSE06. That is also its band gap.", "The transition across r²SCAN+rVV10's least direct gap, at a point near k = (0.03, 0.39, −0.37), is forbidden or nearly so: its Kane energy 2|p|²/m is under 0.01 eV. The first transition at that point whose mean Kane energy is 1 eV or more lies 1.20 eV higher.", "Some polarisation reaches 1 per μm at 5.27 eV, and at 5.40 eV all of them do, a spread of 0.13 eV. The first polarisation lies at 33° from b and the last at 12° from a, 86° apart.", "Up to 12 eV, the mean ε₂, smoothed by 0.1 eV, has peaks of 0.67 at 5.6 eV, 8.4 at 6.5 eV and 3.6 at 8.9 eV.", "The remaining notes are on the crystal's structure and ground state.", "Its volume ends 6% smaller than in the measured structure from which it began. The calculation leaves out thermal and zero-point expansion."]}, "run_times": {"this_property": ["HSE06 single point with band energies (50 atoms, 12 k-points, bands at 5 k-points): 38 s on 16 vCPUs (Intel Xeon).", "r²SCAN+rVV10 single point with independent-particle optics (50 atoms, 40 k-points, 231 bands, k·p interpolation between the k-points): 82 s on 16 vCPUs (Intel Xeon).", "r²SCAN+rVV10 single point with independent-particle optics (50 atoms, 40 k-points, 1 k-point for the optics, 87 empty bands): 46 s on 16 vCPUs (Intel Xeon).", "Together these used 44 vCPU-minutes."]}}